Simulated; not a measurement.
{"formula": "Zn3InGaO6", "space_group": "R3m", "property": "point defect", "of": {"defect": "Sn on In's site"}, "method": {"name": "HSE06 supercell at one k-point, with the atoms held where r²SCAN left them after a search in PBEsol, and corrected for its size", "program": "VASP 6.6.1, with our DFT code for the band gap and the permittivities, and pydefect 0.10.1 for the correction"}, "notes": ["Charges from +1 to −1 were calculated, in a supercell of 99 atoms whose images lie 9.9 Å apart. There, at one mean-value k-point, away from Γ, VASP relaxed ten defect structures with PBEsol, and then, with r²SCAN, the best at each charge that the defect held. A relaxation stops, often at its first step in the second functional, once it is predicted to gain under 4 meV more in the first or 8 meV in the second, and that gain is counted. One that runs out of steps may have up to 50 meV left. The size correction (after Kumagai and Oba) uses a static permittivity of 9.6 to 11.5 by axis.", "Only the nearest neighbours are listed, so longer bonds may be left out.", "The remaining notes are on the crystal's structure and ground state.", "The gap of an oxide of Zn, Cd, In or tetravalent Sn in r²SCAN is often half the real one."], "caution": "Some of these results are doubtful; see the notes after them.", "structure": {"cell": {"a": 3.288, "c": 41.393}, "sites": [["Zn", "3a", 0, 0, 0], ["Zn", "3a", 0, 0, 0.1243], ["Zn", "3a", 0, 0, 0.5197], ["In", "3a", 0, 0, 0.2599], ["Ga", "3a", 0, 0, 0.3955], ["O", "3a", 0, 0, 0.0624], ["O", "3a", 0, 0, 0.1719], ["O", "3a", 0, 0, 0.3481], ["O", "3a", 0, 0, 0.4431], ["O", "3a", 0, 0, 0.5671], ["O", "3a", 0, 0, 0.9528]], "relaxed_in": "r²SCAN", "starting_structure": "a calculated one from the Materials Project"}, "values": {"host_band_gap_eV": 2.8, "stable_charges": [1, 0], "transition_levels": [{"charges": "+1/0", "above_valence_band_eV": 2.77, "below_conduction_band_eV": 0.03, "kind": "shallow donor"}]}, "ground_state": {"method": "r²SCAN", "program": "our DFT code", "energy_above_hull_meV_per_atom": 14, "magnetic_order": "none"}, "notes_on_the_results": {"notes": ["VASP then ran HSE06 on two of the defect's structures and on the perfect cell, with the atoms held. Those are the states that were stable in r²SCAN or might become so, and the hybrid hasn't tested any other charge. The valence-band top is the perfect cell's highest level, moved by r²SCAN's step from its k-point to the true top, and the gap of 2.8 eV is HSE06's by our DFT code.", "As the Fermi level rises through the gap, the defect's charge goes from +1 to 0. (+1/0) is shallow: no deeper state of its electron was found, and a hydrogen-like model with a calculated band mass of 0.23 free-electron masses binds it by roughly 0.03 eV. No negative state was found to be stable in the gap.", "Counting from the valence-band top, the study from r²SCAN's energies, in the same gap, has (+1/0) shallow, about 0.03 eV from the conduction-band bottom by a hydrogen-like model.", "At a charge of +1, it has 6 O at 2.10 Å, where In had 6 O at 2.19 Å.", "At a charge of −1 the extra electrons spread widely from each of the search's usual starting structures that settled in PBEsol, whose conduction band lies too low. So four distorted starting structures were relaxed again at a k-point where that band lies 0.60 eV higher. None gave a settled structure with those electrons localised in the gap. A DX centre isn't ruled out.", "A shallow level's depth isn't the hybrid's own, since the model takes its mass and permittivity from the study in r²SCAN. HSE06 often makes so wide a gap too narrow, by a few tenths of an eV or, in the widest, by over 2 eV, so levels may lie further from one edge or both than is given, and one just inside the true gap may be missed."], "on_the_method": {"known_error": "Twenty donors' levels were 0.13 eV from measured ones on average, but the eight deeper than 0.1 eV were 0.3 off and the worst 1.2."}}, "run_times": {"this_property": ["Our DFT code, r²SCAN single point (11 atoms, 100 k-points): 7 s on 4 vCPUs (Intel Xeon Platinum 8488C).", "Our DFT code, HSE06 single point with band energies (11 atoms, 100 k-points, bands at 1 k-point): 48 s on 16 vCPUs (AMD EPYC).", "Our DFT code, r²SCAN single point with band energies (11 atoms, 169 k-points, bands at 4 k-points): 10 s on 4 vCPUs (AMD EPYC).", "Our DFT code, r²SCAN DFPT Γ-point phonons, permittivity and Born charges with their ground state (11 atoms, 128 k-points, further k-points of its own for the field's response): 62 s on 16 vCPUs (AMD EPYC).", "pydefect, finite-size charge corrections, 11 runs: 2 s each on 4 vCPUs, summing to 22 s.", "Its runs, timed or not, include those on the perfect crystal, and the semilocal search for the defect's structures."]}}